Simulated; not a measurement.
{"formula": "ZrFeAs", "space_group": "Pnma", "property": "electric field gradients and quadrupole couplings", "method": {"name": "r²SCAN", "program": "dft", "known_error": "In our tests on 74 crystals, none a known magnet or with a U, 83 quadrupole couplings lay typically 10% from the measured ones, but small ones can be far off, and in four salts with nearly degenerate d orbitals Fe's Mössbauer splittings were mostly 1.6 to 3 times too large."}, "notes": ["The gradients are for atoms at rest. Vzz is the tensor's principal value of largest size. A coupling is the size of eQVzz/h, for the isotope's tabulated quadrupole moment Q (Stone, IAEA, INDC(NDS)-0833, 2021).", "The gradients are those of the magnetic state, whose order, uneven filling of the orbitals or slight distortion can give a site a gradient or an asymmetry that the structure's symmetry forbids. Where it makes a site's atoms differ, the largest is given. An NQR line leaves out the hyperfine field of that order, which would split it.", "The remaining notes are on the crystal's structure and ground state.", "r²SCAN puts the magnetic metals Cr, Fe and Co too low in energy beside many of their compounds, so one that has been made can seem unstable, most of all where that element is among its competing phases.", "r²SCAN can give a metal moments that are too large, or that the real one lacks, and can choose the wrong order."], "caution": "Some of these results are doubtful; see the notes after them.", "structure": {"cell": {"a": 6.601, "b": 3.711, "c": 7.845}, "sites": [["Zr", "4c", 0.0387, 0.25, 0.1695], ["Fe", "4c", 0.1278, 0.25, 0.5583], ["As", "4c", 0.2616, 0.25, 0.8681]], "relaxed_in": "r²SCAN", "starting_structure": "a calculated one from the Materials Project"}, "values": {"sites": {"Zr": {"Vzz_1e21_V_per_m2": -2.38, "asymmetry": 0.13, "isotope": "91Zr", "quadrupole_coupling_size_MHz": 10.1, "highest_NQR_line_MHz": 3.03}, "Fe": {"Vzz_1e21_V_per_m2": -1.69, "asymmetry": 0.92}, "As": {"Vzz_1e21_V_per_m2": 6.56, "asymmetry": 0.13, "Vzz_axis": "towards a neighbouring Fe", "isotope": "75As", "quadrupole_coupling_size_MHz": 49.3, "highest_NQR_line_MHz": 24.7}}}, "ground_state": {"method": "r²SCAN", "program": "dft", "energy_above_hull_meV_per_atom": 117, "magnetic_order": "antiferromagnetic"}, "notes_on_the_results": {"notes": ["Among the atoms of As, Vzz lies along 2 different directions.", "By Löwdin's projections, As's p orbital along the axis of Vzz holds 1.30 electrons, and the two across it 1.32 each on average. These counts move charge from anions to cations, so they compare only between sites with like neighbours, and to about 0.03 electron. In our tests an imbalance of under 0.2 electron followed the gradient poorly.", "At Zr and Fe, a coarser mesh of k-points may change the gradient by up to a quarter, or by 0.04 × 10²¹ V/m² where it is small.", "Where the asymmetry is near 1, Vzz's sign and axis say little."]}, "run_times": {"this_property": ["r²SCAN single point with electric field gradients, 2 runs (12 atoms, spin-polarised): 62 s (480 k-points) and 2.1 min (1,008 k-points) on 16 vCPUs (AMD EPYC).", "r²SCAN single point (12 atoms, 448 k-points, spin-polarised): 80 s on 16 vCPUs (AMD EPYC).", "Together these used 72 vCPU-minutes."]}}